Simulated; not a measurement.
{"formula": "Ba3CaZn2", "space_group": "P4mm", "property": "surface energy and work function", "of": {"face": "(0 0 1)", "terminations": ["Ba, with Zn at 2.10 Å beneath it as cut", "Ba, with Zn at 1.94 Å, Ba at 3.88 Å and Ca at 7.20 Å beneath it as cut"]}, "method": {"name": "r²SCAN on a slab", "program": "dft", "known_error": "In our r²SCAN tests on four faces of Fe and Ni, work functions were 0.25 to 1.0 eV too low, and Fe's mean surface energy matched measurement; other magnets' are untested."}, "notes": ["The slab was started in the crystal's magnetic order, and no other was tried at the face.", "The surface stress is rough: in our test on one face of a metal, it went from 0.8 to 1.9 N/m with the mesh and the thickness.", "Layers, chains or molecules can stay where the learned potential left them, with forces under the limit, so the outer atoms' moves are unsure.", "The cut breaks no bond between nearest neighbours.", "The slab's two sides differ, so its energy and stress are their means, and any pair of numbers is in the order of the terminations.", "The slab is bare and stoichiometric. A learned potential (PET-OMat) chose its cut and starting positions, from which r²SCAN relaxed it, with its middle held. A reconstruction may have been missed, and no other thickness was tried."], "caution": "The crystal's structure or ground state is in some doubt; see the notes after the results.", "values": {"mean_surface_energy_J_per_m2": 0.27, "cleavage_energy_meV_per_A2": 33.8, "work_function_eV": [2.63, 2.56], "mean_tensile_surface_stress_averaged_over_directions_N_per_m": 0.3, "outer_atoms_move_out_from_slab_middle_A": [{"Ba": 0.0}, {"Ba": -0.03}]}, "structure": {"cell": {"a": 4.046, "c": 14.718}, "sites": [["Ba", "1a", 0, 0, 0], ["Ba", "1a", 0, 0, 0.2636], ["Ba", "1b", 0.5, 0.5, 0.5285], ["Ca", "1b", 0.5, 0.5, 0.7743], ["Zn", "1a", 0, 0, 0.6709], ["Zn", "1b", 0.5, 0.5, 0.1316]], "relaxed_in": "r²SCAN", "starting_structure": "a calculated one from the Open Quantum Materials Database", "slab": {"atoms": 6, "thickness_A": 14.7, "surface_cell": {"a": 4.05, "b": 4.05, "gamma": 90.0}}}, "ground_state": {"method": "r²SCAN", "program": "dft", "energy_above_hull_meV_per_atom": 25, "magnetic_order": "ferromagnetic", "kind_of_order_is_decided_in_this_method": false}, "notes_on_the_results": {"notes": ["The remaining notes are on the crystal's structure and ground state.", "The magnetic order is undecided, since a rougher run with opposed spins, which are slight within the atomic spheres, ended near or below parallel spins and wasn't followed up. DFT often gives a metal weak moments that the real one lacks, so this one's may not be real."]}, "run_times": {"this_property": ["The learned potential PET-OMat, first guess at the structure, which DFT may not use (6 atoms): 12 s on 4 vCPUs (AMD EPYC).", "The learned potential PET-OMat, screening and relaxations of candidate slabs, 3 runs (at most 96 atoms): from 29 s (1 face) to 2.0 min (14 faces) on 16 vCPUs (Intel Xeon), summing to 3.4 min.", "r²SCAN relaxation in a fixed cell, 5 runs (spin-polarised, cell with vacuum): from 39 s (6 atoms, 81 k-points, 4 steps) to 16 min (36 atoms, 18 k-points, 4 steps) on 16 vCPUs (Intel Xeon), summing to 44 min.", "r²SCAN single point (6 atoms, 196 k-points, spin-polarised, cell with vacuum): 1.9 min on 4 vCPUs (Intel Xeon).", "r²SCAN single point, 8 runs (spin-polarised): from 83 s (6 atoms, 980 k-points) to 28 min (36 atoms, 28 k-points, cell with vacuum) on 16 vCPUs (Intel Xeon), summing to 65 min.", "Together these used 30 vCPU-hours.", "These runs were for 5 cuts of its faces together."]}}